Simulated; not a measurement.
{"formula": "CdAt", "space_group": "P-3m1", "property": "spin–orbit splittings at the band edges", "method": {"name": "r²SCAN with spin–orbit coupling", "program": "dft", "known_error": "In our tests on 11 semiconductors with no atom heavier than tellurium, r²SCAN's split-off energies were typically 5% under the measured ones (in Carrier and Wei, arXiv:cond-mat/0403409), while its gaps are usually too narrow, and its spin splittings have had only one test against measurement (Sakano et al., arXiv:1205.3005)."}, "notes": ["The bands, and so the gap, were made self-consistent with spin–orbit coupling, with no atom moved.", "The crystal has an inversion, which with time reversal keeps every level twofold, so no band's spins are split.", "The remaining notes are on the crystal's structure and ground state.", "Nearly all the compounds of At from which the hull is built are copies of like elements' compounds, so a missing competing phase is likelier than usual.", "Spin–orbit coupling, left out unless a result names it, is strong in At. In our r²SCAN tests it raised four astatides' formation energies by 0.2 eV per At atom, lowered KAtF₄'s by as much, and narrowed the astatides' gaps by up to 0.9 eV.", "The ground state's two gaps alone don't show whether spin–orbit coupling has inverted the bands.", "The gap in r²SCAN+rVV10 is typically 20 to 30% too narrow, by our tests.", "With spin–orbit coupling a gap in r²SCAN+rVV10 is usually too narrow, unless the bands are inverted, so it needn't be nearer the real one than the gap without."], "caution": "Some of these results are doubtful; see the notes after them.", "values": {"r²SCAN_gap_without_the_coupling_eV": 1.26, "r²SCAN_gap_with_the_coupling_eV": 0.77, "valence_top_at": "A", "conduction_bottom_at": "A", "valence_spin_splitting_meV": 0, "valence_spin_splitting_coefficient_α_eV_Å": 0, "conduction_spin_splitting_meV": 0, "conduction_spin_splitting_coefficient_α_eV_Å": 0}, "structure": {"cell": {"a": 4.373, "c": 9.568}, "sites": [["Cd", "2c", 0, 0, 0.139], ["At", "2d", "1/3", "2/3", 0.3176]], "relaxed_in": "r²SCAN+rVV10", "starting_structure": "a guess, made by putting other elements into another crystal's structure, with its cell estimated from like compounds, by learned potentials and a fit to DFT's volumes"}, "ground_state": {"method": "r²SCAN+rVV10", "program": "dft", "energy_above_hull_meV_per_atom": 56, "magnetic_order": "none"}, "notes_on_the_results": {"notes": ["In so narrow a gap the coupling may have inverted the bands, which this calculation doesn't check.", "Without the coupling, neither edge is a threefold level that lies clear of the other bands, so no split-off energy is given.", "The remaining notes are on the crystal's structure and ground state.", "The crystal's relaxation began in space group C2/m with 4 atoms in the primitive cell, and ended within 0.03 Å of the higher symmetry of space group P-3m1."]}, "run_times": {"this_property": ["r²SCAN single point, 2 runs (4 atoms): 6 s (72 k-points) and 12 s (243 k-points) on 4 vCPUs (Intel Xeon).", "r²SCAN single point with band energies, 2 runs (4 atoms, 72 k-points): 6 s (bands at 21 k-points) and 15 s (bands at 129 k-points) on 4 vCPUs (Intel Xeon).", "r²SCAN+SOC single point with band energies (4 atoms, 72 k-points, with a search for the band edges over many further k-points): 55 s on 16 vCPUs (Intel Xeon).", "Together these used 17 vCPU-minutes."]}}